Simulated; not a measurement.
{"formula": "Mn5CrO12", "space_group": "C2/m", "property": "electronic permittivity and Born charges", "method": {"name": "HSE06 perturbation theory, with the ions held, on the structure from r²SCAN+U+rVV10 (U = 1.7 eV on Mn and 1 eV on Cr), in its magnetic order", "program": "dft", "known_error": "In our tests of HSE06 on 15 magnetic insulators, beside four in which it gave no value or didn't finish, the electronic permittivity was typically 6% from the measured one, and no crystal's mean error was much over 10%, except in two compounds of Eu, whose values were 20 and 51% too high, but no tested crystal was made of layers or chains."}, "notes": ["The indices and the reflectance, at normal incidence, hold well below the gap and above the vibrations, and the polarisability is by Clausius and Mossotti's relation. A single permittivity is a mean over directions, and the single index and the reflectance follow from the mean electronic permittivity. The principal indices are listed lowest first, and the birefringence is their spread.", "Tensors have x along a and y in the plane of a and b, and a Born tensor is that of the atom at its site's listed position, with a row for each direction of the field. An element's sites are numbered in the structure's order.", "The structure's stability wasn't tested in HSE06.", "The remaining notes are on the crystal's structure and ground state.", "In our tests on oxides, the gap in r²SCAN with a U missed measured ones by 0.5 eV on average, and was about as often too wide as too narrow.", "r²SCAN+U+rVV10 can choose the wrong magnetic order, or give one to a crystal that really has none."], "caution": "Some of these results are doubtful; see the notes after them.", "values": {"electronic_permittivity": 6.45, "refractive_index": 2.54, "principal_refractive_indices": [1.746, 2.856, 2.856], "birefringence": 1.11, "reflectance_below_the_gap": 0.189, "electronic_polarisability_Å3_per_formula_unit": 29.0, "electronic_permittivity_tensor": [[8.16, 0, 0], [0, 8.16, 0], [0, 0, 3.05]], "born_charges_e": [{"site": "Mn1", "mean": 4.44, "tensor": [[5.98, 0, 0], [0, 5.95, 0], [0, 0, 1.38]]}, {"site": "Mn2", "mean": 4.44, "tensor": [[5.96, 0, 0], [0, 5.98, 0], [0, 0, 1.38]]}, {"site": "Mn3", "mean": 4.3, "tensor": [[5.78, 0, 0], [0, 5.78, 0], [0, 0, 1.36]]}, {"site": "Cr", "mean": 5.09, "tensor": [[6.64, 0, 0.01], [0, 6.63, 0], [0, 0, 2.02]]}, {"site": "O1", "mean": -2.28, "tensor": [[-3.06, 0, -0.03], [0, -2.98, 0], [-0.06, 0, -0.8]]}, {"site": "O2", "mean": -2.22, "tensor": [[-2.99, 0, 0.01], [0, -3.0, 0], [0, 0, -0.68]]}, {"site": "O3", "mean": -2.22, "tensor": [[-3.0, 0, -0.01], [0, -3.0, 0.01], [0, 0, -0.68]]}, {"site": "O4", "mean": -2.28, "tensor": [[-3.0, 0.03, 0.01], [0.04, -3.04, -0.02], [0.03, -0.05, -0.8]]}]}, "structure": {"cell": {"a": 4.967, "b": 8.604, "c": 8.951, "beta": 100.66}, "sites": [["Mn", "2a", 0, 0, 0], ["Mn", "4g", 0, 0.3333, 0], ["Mn", "4h", 0, 0.1667, 0.5], ["Cr", "2d", 0, 0.5, 0.5], ["O", "4i", 0.1293, 0, 0.3927], ["O", "4i", 0.2977, 0, 0.8927], ["O", "8j", 0.2025, 0.1666, 0.1073], ["O", "8j", 0.1317, 0.3325, 0.3927]], "relaxed_in": "r²SCAN+U+rVV10 (U = 1.7 eV on Mn and 1 eV on Cr)", "starting_structure": "a calculated one from the Alexandria database"}, "ground_state": {"method": "r²SCAN+U+rVV10", "program": "dft", "energy_above_hull_meV_per_atom": 104, "magnetic_order": "ferromagnetic"}, "notes_on_the_results": {"notes": ["Light that passes straight through the layers has indices of 2.856 and 2.856, which differ by 0.000.", "Where the gap without exact exchange is narrow or closed, as it is here, HSE06's electronic permittivity can be far off."]}, "run_times": {"this_property": ["HSE06 single point (18 atoms, 45 k-points, spin-polarised): 4.2 min on 16 vCPUs (Intel Xeon).", "HSE06 DFPT permittivity and Born charges with their ground state (18 atoms, 45 k-points, further k-points of its own for the field's response, spin-polarised): 6.0 min on 32 vCPUs (Intel Xeon).", "Together these used 4.3 vCPU-hours."]}}